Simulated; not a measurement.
{"material": "amorphous In₂O₃", "defect": "Pt in place of In", "method": "These results are calculated by density functional theory, in the hybrid HSE06 unless a key names another functional. The film is modelled by 6 periodic cells, with no surface, which were chosen from 8 for a low energy and a wide gap. First the learned potential PET-MAD-S 1.6 quenched them from the melt at about 60 K/ps, with springs to keep hot anions from pairing. r²SCAN then aged each by keeping whichever of over 100 local disturbances lowered it, and r²SCAN+rVV10 relaxed it to zero stress. Plain r²SCAN then relaxed its atoms once more. Each site is a random In atom of a cell. The film only relaxes about the defect, and isn't melted or annealed with it, so an impurity that was there during growth may be bonded otherwise. Our plane-wave PAW DFT code relaxed each charge at fixed volume and spin, first in r²SCAN (500 eV) from distorted starts and from the neighbouring charges' structures, and then in HSE06 (450 eV) from the best of those, at the k-point (¼, ¼, ¼), with Γ too for the band edges. Spin–orbit coupling and zero-point motion are left out. Charged cells have Kumagai and Oba's correction, and vertical levels that of Gake et al., both in our own code, with the film's dielectric constants from perturbation theory in r²SCAN, at Γ in one to three of its cells.", "known_error": "In our tests, mostly on vacancies, H and main-group guests in oxides and nitrides, a site's thermodynamic level in HSE06 moved by 0.05 eV in VASP at the same structures (root mean square), by 0.2 in a cell four times as large, and by 0.2 with 60% more starts, which moved a mean of six sites by 0.1. Most hardly moved, and a few by 1 eV or more. Those starts moved HSE06's vertical levels by 0.4 eV, and formation energies in both HSE06 and r²SCAN by 0.2, apart from two sites in Si₃N₄. Where we compared them, HSE06's gaps of such cells lay from about 1.5 eV under measured ones (SiO₂ and AlN) to about 1 over (Nb₂O₅), so whether a level near an edge is in a real film's gap isn't settled.", "check_against_measurements": "In HSE06, eleven vertical levels in amorphous oxides were 0.9 eV from measured absorption, photoemission and detrapping energies (root mean square), which misses our bar of 0.6, though an absorption also has the attraction that these leave out. The error in a change was 1.2 eV, against 2.1 for predicting none. HSE06's thermodynamic levels in two silicate glasses failed against redox potentials in melts: under 80% of pairs were in order, and changes were worse than predicting none. A melt compensates each charge and these cells don't, and the errors follow the defect's charge, by about 1 eV for each unit.", "definitions": "A level is the Fermi level at which two relaxed charges are equal in energy, whatever barrier lies between them. A vertical level keeps the atoms of its first charge, and has no attraction between electron and hole. Each method's edges are its own highest filled and lowest empty levels of the same cell with nothing added. They can be tail states, and they and the film's own traps can lie on the miscoordinated atoms that a fast quench leaves. U is the level at which a charge gains an electron less that at which it loses one. It is given only at sites where every carrier is on or beside the defect, and the spin on the Pt changes in both steps with no bond between anions made or broken, so its mean needn't be the difference of the mean levels. A carrier counts as spread if under about half of it lies in a sphere of 15 atoms' volume. So small a cell can't hold a shallow, hydrogen-like state. A state with no unpaired electron is spin-restricted. Each method has its own state of each charge, which is the lowest that it found, except that one with a spread carrier has to be 0.7 eV lower to count, and one with a carrier trapped elsewhere 0.5 eV. Charges that weren't tried can be lower, as the film itself can trap further carriers. A bond is any contact within 0.45 Å of the covalent radii's sum that no third atom bridges at over 80°. Formation energies have the Fermi level at the method's own valence edge, and exchange atoms with fcc Pt and tetragonal In. They leave out what the glass itself gained, where undoing the defect shows a gain. If the Pt held all the change, its formal valence would be the charge plus 3. An atom's spin or share is that in its Voronoi cell.", "charges_tried": ["+1", "0", "−1", "−2", "−3"], "site": "4 of 6", "place_angstrom": [6.45, 11.08, 4.79], "bonds_of_the_In_that_was_there_in_r2scan": "O at 2.07, O at 2.07, O at 2.11, O at 2.17, O at 2.24, O at 2.35 Å", "the_host_cells_atoms_by_number_of_bonds_in_r2scan": {"In": {"5": 16, "6": 25, "7": 1}, "O": {"3": 15, "4": 48}}, "structure_before_relaxing_made_from_the_r2scan_host": {"lattice_angstrom": [[11.065, -0.025, -0.082], [-0.024, 11.405, -0.085], [-0.082, -0.088, 11.053]], "positions_angstrom": {"In1": [8.84, 1.53, 5.08], "In2": [5.05, 3.74, 8.71], "In3": [10.46, 8.5, 9.75], "In4": [7.04, 4.01, 0.15], "In5": [0.55, 2.25, 2.66], "In6": [8.77, 4.31, 2.78], "In7": [9.03, 1.55, -0.04], "In8": [5.13, 9.48, 7.34], "In9": [0.95, 8.67, 1.76], "In10": [2.78, 7.56, 5.02], "In11": [10.3, 5.1, -0.12], "In12": [3.5, 0.3, 2.47], "In13": [4.04, 6.33, 2.35], "In14": [0.79, 10.84, 4.86], "In15": [10.57, 0.5, 8.07], "In16": [8.68, 9.42, 6.64], "In17": [0.68, 5.56, 2.95], "In18": [6.05, 3.69, 5.42], "In19": [9.14, 5.66, 5.47], "In20": [1.12, 0.3, 11.08], "In21": [3.44, 1.23, 5.98], "In22": [7.94, 6.73, 8.48], "In23": [7.13, 9.77, 10.16], "In24": [9.36, 10.49, 2.14], "In25": [3.61, 3.4, 1.03], "In26": [8.83, 3.24, 8.22], "In27": [1.51, 9.59, 7.67], "In28": [0.26, 3.2, 5.63], "In29": [6.09, 9.17, 1.9], "In30": [4.16, 6.69, 7.74], "In31": [2.34, 1.89, 8.66], "In32": [6.37, 7.32, 4.93], "In33": [6.74, 1.19, 2.37], "In34": [3.03, 4.42, 5.59], "In35": [4.85, 0.81, 10.42], "In36": [8.91, 7.4, 1.44], "In37": [6.61, 1.07, 7.85], "In38": [2.28, 6.29, -0.33], "In39": [5.52, 6.6, 10.56], "In40": [0.46, 5.95, 7.73], "In41": [3.27, 9.35, 10.58], "O42": [2.46, 5.11, 1.43], "O43": [6.79, 9.26, 5.71], "O44": [5.92, 10.83, 8.83], "O45": [1.77, 0.32, 7.19], "O46": [2.2, 1.81, 1.49], "O47": [1.46, 8.16, 10.7], "O48": [3.85, 5.66, 9.51], "O49": [8.24, 0.14, 3.56], "O50": [5.25, 4.88, 1.05], "O51": [11.07, 9.81, 3.15], "O52": [3.38, 8.84, 8.47], "O53": [11.06, 6.64, 1.18], "O54": [1.44, 3.82, 3.94], "O55": [8.21, 5.45, 1.16], "O56": [10.47, 10.43, 6.42], "O57": [7.01, 3.02, 7.22], "O58": [8.24, 7.32, 6.39], "O59": [6.63, 5.13, 9.47], "O60": [3.58, 2.87, 10.08], "O61": [9.71, 6.15, 3.46], "O62": [7.8, 11.31, 0.62], "O63": [2.48, 11.9, 4.15], "O64": [3.86, 5.81, 4.33], "O65": [0.76, 5.15, 9.63], "O66": [1.99, 7.34, 3.07], "O67": [10.56, 0.79, 1.21], "O68": [7.02, 8.07, 0.27], "O69": [0.31, 10.41, 9.38], "O70": [11.19, 5.28, 5.73], "O71": [10.65, 3.9, 1.74], "O72": [10.04, 2.18, 6.87], "O73": [2.97, 0.06, 9.98], "O74": [0.15, 7.96, 7.95], "O75": [4.93, 11.21, 6.18], "O76": [8.68, 1.02, 8.98], "O77": [7.92, 2.69, 1.58], "O78": [5.33, 7.76, 3.17], "O79": [5.12, 10.16, 11.28], "O80": [4.01, 7.57, 0.57], "O81": [4.88, 1.68, 1.44], "O82": [0.49, 1.75, 9.63], "O83": [9.27, 5.19, 7.66], "O84": [5.41, 10.93, 2.96], "O85": [4.22, 2.85, 4.88], "O86": [8.98, 3.46, 10.27], "O87": [7.91, 0.17, 6.43], "O88": [4.85, 4.81, 6.9], "O89": [4.44, 1.85, 7.85], "O90": [9.27, 6.75, 10.09], "O91": [8.03, 8.84, 2.69], "O92": [10.06, 9.13, 0.68], "O93": [2.37, 6.24, 6.73], "O94": [9.25, 3.55, 4.64], "O95": [10.9, 1.33, 4.36], "O96": [4.63, 7.86, 6.05], "O97": [5.95, 7.7, 8.6], "O98": [6.3, 2.27, 9.95], "O99": [6.77, 1.96, 4.41], "O100": [7.1, 5.35, 4.65], "O101": [8.53, 9.07, 8.74], "O102": [2.01, 3.03, 6.82], "O103": [2.29, 10.34, 1.26], "O104": [1.96, 9.29, 5.66], "Pt105": [6.45, 11.08, 4.79]}}, "gap_in_hse06_ev": 2.11, "gap_in_r2scan_ev": 1.12, "levels": [{"charges": "+1/0", "above_valence_edge_in_hse06_ev": 3.0, "below_conduction_edge_in_hse06_ev": -0.88, "above_valence_edge_in_r2scan_ev": 2.0, "notes_on_hse06": ["Here it lies above the conduction edge, so charge 0 is at best metastable."]}, {"charges": "0/−1", "above_valence_edge_in_hse06_ev": 1.41, "below_conduction_edge_in_hse06_ev": 0.7, "above_valence_edge_in_r2scan_ev": 0.82, "notes_on_hse06": ["Here neither charge is the lowest anywhere in the gap."]}, {"charges": "−1/−2", "above_valence_edge_in_hse06_ev": null, "below_conduction_edge_in_hse06_ev": null, "notes_on_hse06": ["Here there is no value, as a carrier is spread over the cell at charge −2."]}, {"charges": "−2/−3", "above_valence_edge_in_hse06_ev": null, "below_conduction_edge_in_hse06_ev": null, "notes_on_hse06": ["Here there is no value, as a carrier is spread over the cell at charge −2 and −3."]}, {"charges": "+1/−1", "above_valence_edge_in_hse06_ev": 2.2, "below_conduction_edge_in_hse06_ev": -0.09, "above_valence_edge_in_r2scan_ev": 1.41, "notes_on_hse06": ["Here it lies above the conduction edge, so charge −1 is at best metastable."]}], "vertical_levels": [{"from_charge": "0", "to_charge": "+1", "above_valence_edge_in_hse06_ev": 0.43, "below_conduction_edge_in_hse06_ev": 1.68}, {"from_charge": "−1", "to_charge": "0", "above_valence_edge_in_hse06_ev": 0.41, "below_conduction_edge_in_hse06_ev": 1.7}], "u_by_charge_in_hse06_ev": {"0": -1.59}, "gained_by_the_glass_itself_in_r2scan_ev": 0.31, "states_in_hse06": [{"charge": "+1", "unpaired_electrons": 0, "carriers": "on or beside the defect", "lowest_of_the_charges_tried_at_fermi_levels": "throughout the gap", "formation_energy_in_r2scan_ev": 1.72, "correction_included_in_hse06_ev": 0.14, "bonds_of_the_added_Pt": "O at 1.95, O at 1.97, O at 1.98, O at 2.02, O at 2.04, O at 2.07 Å", "other_minima": [{"uncorrected_energy_over_this_in_hse06_ev": 0.2, "unpaired_electrons": 0}], "unpaired_electrons_tried_in_either_method": [0, 2, 4], "starts": {"HSE06": 2, "r²SCAN": 13}, "largest_force_ev_per_angstrom": 0.025, "relaxed_positions_of_atoms_that_moved_over_0.15_angstrom": {"In7": [8.95, 1.65, 0.1], "In15": [10.49, 0.42, 8.19], "In16": [8.76, 9.4, 6.47], "In23": [7.73, 10.05, 10.12], "In30": [4.23, 6.61, 7.59], "In35": [4.88, 0.77, 10.58], "In36": [8.74, 7.54, 1.11], "In37": [6.5, 1.03, 7.97], "In39": [5.49, 6.77, 10.42], "In40": [0.65, 5.98, 7.77], "O43": [6.85, 9.39, 5.53], "O44": [5.97, 10.76, 9.07], "O45": [1.95, 0.25, 7.13], "O49": [8.26, 0.05, 3.79], "O53": [10.84, 6.85, 1.26], "O58": [8.18, 7.37, 6.2], "O61": [9.83, 6.05, 3.63], "O62": [7.66, 11.45, 0.84], "O63": [2.62, 11.74, 4.13], "O68": [6.89, 8.37, 0.09], "O70": [11.12, 5.09, 6.0], "O72": [9.98, 2.14, 7.02], "O75": [5.16, 11.21, 6.25], "O76": [8.67, 0.53, 9.32], "O77": [7.85, 2.8, 1.69], "O79": [4.68, 10.37, 11.78], "O83": [9.07, 5.3, 7.66], "O84": [5.55, 10.98, 3.22], "O92": [9.61, 9.44, 0.28], "O97": [5.96, 7.63, 8.44], "O99": [6.78, 1.83, 4.54], "O101": [8.6, 8.98, 8.53], "O103": [2.06, 10.36, 1.24], "Pt105": [6.62, 11.22, 4.92]}}, {"charge": "0", "unpaired_electrons": 1, "carriers": "on or beside the defect", "formation_energy_in_r2scan_ev": 3.72, "bonds_of_the_added_Pt": "O at 1.99, O at 2.00, O at 2.04, O at 2.05, O at 2.12 Å", "atoms_with_most_spin": [{"atom": "Pt105", "spin": 0.56}, {"atom": "O43", "spin": 0.26, "from_the_added_atom_angstrom": 2.1, "bonds": "In at 2.11, In at 2.12, Pt at 2.12, In at 2.29 Å"}], "other_minima": [{"uncorrected_energy_over_this_in_hse06_ev": -0.23, "unpaired_electrons": 1, "carriers": "some spread over the cell"}], "unpaired_electrons_tried_in_either_method": [1, 3], "starts": {"HSE06": 3, "r²SCAN": 12}, "largest_force_ev_per_angstrom": 0.042, "relaxed_positions_of_atoms_that_moved_over_0.15_angstrom": {"In1": [8.76, 1.7, 5.1], "In6": [8.61, 4.2, 2.84], "O49": [8.11, 0.21, 3.61], "O57": [7.22, 2.87, 6.91], "O77": [7.93, 2.6, 1.35], "O87": [7.8, 0.18, 6.32], "O94": [9.42, 3.66, 4.7], "O99": [7.14, 2.74, 3.87], "O100": [7.12, 5.53, 4.73]}}, {"charge": "−1", "unpaired_electrons": 0, "carriers": "on or beside the defect", "formation_energy_in_r2scan_ev": 4.53, "correction_included_in_hse06_ev": 0.05, "bonds_of_the_added_Pt": "O at 2.00, O at 2.02, O at 2.03, O at 2.05 Å", "other_minima": [{"uncorrected_energy_over_this_in_hse06_ev": 0.7, "unpaired_electrons": 0}], "unpaired_electrons_tried_in_either_method": [0, 2], "starts": {"HSE06": 2, "r²SCAN": 21}, "largest_force_ev_per_angstrom": 0.009, "relaxed_positions_of_atoms_that_moved_over_0.15_angstrom": {"In1": [8.64, 1.72, 5.27], "In2": [4.84, 3.81, 8.75], "In5": [0.56, 2.25, 2.81], "In6": [8.66, 4.15, 2.81], "In7": [9.54, 1.93, -0.04], "In8": [5.39, 9.37, 7.47], "In9": [0.8, 8.7, 1.87], "In11": [10.17, 5.22, -0.25], "In15": [10.39, 0.4, 8.32], "In16": [9.0, 9.4, 6.52], "In17": [0.64, 5.51, 2.77], "In18": [6.15, 3.99, 5.37], "In21": [3.65, 1.18, 5.94], "In22": [7.96, 7.07, 8.11], "In23": [7.7, 10.08, 10.21], "In24": [9.28, 10.54, 2.28], "In26": [8.81, 3.68, 7.87], "In27": [1.74, 9.74, 7.69], "In28": [0.24, 3.08, 5.85], "In29": [6.16, 9.41, 1.87], "In30": [4.09, 6.68, 7.55], "In32": [6.34, 7.63, 4.61], "In33": [6.73, 1.34, 2.45], "In34": [3.06, 4.35, 5.45], "In36": [8.78, 7.35, 1.64], "In39": [5.6, 6.74, 10.43], "In40": [0.46, 6.22, 7.7], "O43": [7.16, 8.52, 6.31], "O44": [6.03, 10.78, 9.05], "O45": [2.03, 0.33, 7.18], "O47": [1.43, 8.13, 10.96], "O48": [3.78, 5.76, 9.33], "O49": [8.2, 0.28, 3.76], "O50": [5.18, 4.77, 1.13], "O51": [10.92, 9.8, 3.29], "O52": [3.54, 8.94, 8.56], "O53": [10.81, 6.67, 1.15], "O54": [1.3, 3.95, 4.1], "O56": [10.68, 10.53, 6.57], "O57": [7.24, 2.66, 6.76], "O58": [9.66, 7.37, 6.58], "O59": [6.41, 5.03, 9.57], "O60": [3.37, 3.01, 10.04], "O61": [9.75, 6.0, 3.46], "O62": [7.55, 11.01, 1.08], "O66": [1.84, 7.31, 3.06], "O67": [10.57, 0.78, 1.38], "O68": [7.05, 8.24, 0.25], "O69": [0.4, 10.42, 9.51], "O70": [10.47, 4.68, 6.84], "O71": [10.59, 3.76, 1.66], "O72": [9.91, 2.02, 7.08], "O74": [0.8, 8.05, 8.35], "O75": [5.17, 11.08, 6.26], "O76": [8.74, 0.49, 9.61], "O77": [8.0, 2.57, 1.28], "O78": [5.07, 8.03, 3.03], "O79": [4.67, 10.35, 11.69], "O80": [4.03, 7.49, 0.44], "O82": [0.4, 1.73, 9.78], "O83": [7.8, 5.28, 7.06], "O84": [5.51, 11.1, 3.17], "O85": [4.41, 2.84, 4.88], "O86": [8.98, 3.58, 9.93], "O87": [7.89, -0.05, 6.52], "O90": [9.36, 6.7, 9.62], "O91": [7.87, 8.65, 3.01], "O92": [9.86, 9.13, 0.74], "O93": [2.24, 6.18, 6.46], "O94": [9.47, 3.58, 4.7], "O98": [6.18, 2.23, 9.8], "O99": [7.15, 2.9, 3.8], "O100": [7.08, 5.69, 4.46], "O101": [8.73, 9.13, 8.68], "O103": [2.11, 10.37, 1.37], "Pt105": [6.6, 11.16, 4.88]}}, {"charge": "−2", "unpaired_electrons": 1, "carriers": "some spread over the cell", "bonds_of_the_added_Pt": "O at 1.99, O at 2.02, O at 2.02, O at 2.05 Å", "atoms_with_most_spin": [{"atom": "In25", "spin": 0.02, "from_the_added_atom_angstrom": 6.2, "bonds": "O at 2.06, O at 2.12, O at 2.15, O at 2.15, O at 2.16 Å"}], "unpaired_electrons_tried_in_either_method": [1, 3], "starts": {"HSE06": 2, "r²SCAN": 16}, "largest_force_ev_per_angstrom": 0.038, "relaxed_positions_of_atoms_that_moved_over_0.15_angstrom": {"In1": [8.64, 1.72, 5.27], "In2": [4.85, 3.81, 8.75], "In5": [0.57, 2.26, 2.81], "In6": [8.66, 4.15, 2.8], "In7": [9.54, 1.93, -0.05], "In8": [5.39, 9.37, 7.47], "In9": [0.81, 8.7, 1.87], "In10": [2.82, 7.61, 4.88], "In11": [10.18, 5.22, -0.25], "In15": [10.39, 0.4, 8.32], "In16": [9.0, 9.4, 6.52], "In17": [0.65, 5.51, 2.77], "In18": [6.15, 4.0, 5.37], "In21": [3.66, 1.17, 5.94], "In22": [7.96, 7.07, 8.1], "In23": [7.69, 10.08, 10.21], "In24": [9.3, 10.56, 2.28], "In26": [8.8, 3.69, 7.87], "In27": [1.74, 9.74, 7.69], "In28": [0.24, 3.08, 5.86], "In29": [6.15, 9.41, 1.87], "In30": [4.09, 6.69, 7.56], "In32": [6.35, 7.64, 4.6], "In33": [6.74, 1.34, 2.45], "In34": [3.06, 4.35, 5.46], "In36": [8.79, 7.35, 1.68], "In39": [5.61, 6.73, 10.44], "In40": [0.46, 6.23, 7.7], "O43": [7.16, 8.51, 6.33], "O44": [6.02, 10.78, 9.06], "O45": [2.04, 0.34, 7.18], "O47": [1.43, 8.13, 10.95], "O48": [3.78, 5.74, 9.34], "O49": [8.21, 0.28, 3.76], "O51": [10.92, 9.8, 3.3], "O52": [3.53, 8.93, 8.55], "O53": [10.83, 6.67, 1.15], "O54": [1.31, 3.95, 4.11], "O56": [10.69, 10.53, 6.57], "O57": [7.23, 2.66, 6.75], "O58": [9.67, 7.37, 6.57], "O59": [6.43, 5.03, 9.56], "O60": [3.39, 2.98, 10.05], "O62": [7.55, 11.0, 1.08], "O67": [10.57, 0.78, 1.38], "O68": [7.06, 8.24, 0.26], "O69": [0.39, 10.43, 9.52], "O70": [10.47, 4.69, 6.84], "O71": [10.6, 3.76, 1.67], "O72": [9.9, 2.03, 7.08], "O74": [0.79, 8.06, 8.35], "O75": [5.17, 11.08, 6.26], "O76": [8.73, 0.48, 9.6], "O77": [8.01, 2.57, 1.28], "O78": [5.05, 8.04, 3.04], "O79": [4.68, 10.36, 11.69], "O80": [4.03, 7.5, 0.43], "O82": [0.4, 1.74, 9.78], "O83": [7.79, 5.29, 7.05], "O84": [5.51, 11.1, 3.18], "O85": [4.41, 2.84, 4.89], "O86": [8.98, 3.58, 9.93], "O87": [7.89, -0.05, 6.53], "O90": [9.38, 6.68, 9.59], "O91": [7.84, 8.63, 3.04], "O92": [9.86, 9.12, 0.75], "O93": [2.24, 6.19, 6.47], "O94": [9.48, 3.59, 4.7], "O98": [6.19, 2.24, 9.8], "O99": [7.15, 2.9, 3.8], "O100": [7.08, 5.7, 4.45], "O101": [8.73, 9.12, 8.68], "O103": [2.11, 10.36, 1.38], "Pt105": [6.61, 11.16, 4.88]}}, {"charge": "−3", "unpaired_electrons": 0, "carriers": "some spread over the cell", "bonds_of_the_added_Pt": "O at 1.99, O at 2.02, O at 2.02, O at 2.05 Å", "unpaired_electrons_tried_in_either_method": [0, 2], "starts": {"HSE06": 2, "r²SCAN": 16}, "largest_force_ev_per_angstrom": 0.033, "relaxed_positions_of_atoms_that_moved_over_0.15_angstrom": {"In1": [8.65, 1.72, 5.26], "In2": [4.86, 3.81, 8.75], "In5": [0.58, 2.26, 2.81], "In6": [8.66, 4.15, 2.79], "In7": [9.55, 1.93, -0.06], "In8": [5.4, 9.37, 7.47], "In9": [0.82, 8.69, 1.87], "In10": [2.84, 7.61, 4.87], "In11": [10.18, 5.22, -0.26], "In12": [3.6, 0.21, 2.42], "In15": [10.39, 0.4, 8.32], "In16": [9.01, 9.4, 6.52], "In17": [0.66, 5.51, 2.77], "In18": [6.15, 4.0, 5.36], "In21": [3.67, 1.17, 5.94], "In22": [7.95, 7.06, 8.1], "In23": [7.69, 10.07, 10.21], "In24": [9.31, 10.57, 2.27], "In26": [8.79, 3.69, 7.87], "In27": [1.74, 9.75, 7.68], "In28": [0.25, 3.08, 5.86], "In29": [6.15, 9.41, 1.87], "In30": [4.09, 6.69, 7.57], "In32": [6.36, 7.64, 4.59], "In33": [6.75, 1.33, 2.44], "In34": [3.06, 4.35, 5.46], "In36": [8.8, 7.35, 1.68], "In39": [5.62, 6.71, 10.45], "In40": [0.46, 6.23, 7.7], "O43": [7.16, 8.51, 6.33], "O44": [6.02, 10.77, 9.05], "O45": [2.05, 0.34, 7.17], "O47": [1.43, 8.13, 10.94], "O48": [3.79, 5.73, 9.34], "O49": [8.22, 0.27, 3.76], "O51": [10.92, 9.79, 3.3], "O52": [3.54, 8.92, 8.54], "O53": [10.84, 6.67, 1.14], "O54": [1.32, 3.96, 4.12], "O56": [10.69, 10.53, 6.57], "O57": [7.24, 2.66, 6.74], "O58": [9.67, 7.37, 6.56], "O59": [6.44, 5.03, 9.55], "O60": [3.4, 2.97, 10.05], "O62": [7.55, 11.0, 1.09], "O67": [10.57, 0.77, 1.38], "O68": [7.06, 8.24, 0.26], "O69": [0.39, 10.43, 9.51], "O70": [10.46, 4.69, 6.84], "O71": [10.61, 3.77, 1.67], "O72": [9.91, 2.03, 7.07], "O74": [0.79, 8.06, 8.34], "O75": [5.17, 11.07, 6.25], "O76": [8.72, 0.48, 9.59], "O77": [8.02, 2.57, 1.28], "O78": [5.03, 8.06, 3.05], "O79": [4.68, 10.36, 11.69], "O80": [4.03, 7.5, 0.43], "O82": [0.4, 1.74, 9.78], "O83": [7.79, 5.29, 7.03], "O84": [5.52, 11.1, 3.18], "O85": [4.42, 2.84, 4.88], "O86": [8.98, 3.58, 9.92], "O87": [7.9, -0.05, 6.53], "O90": [9.39, 6.68, 9.57], "O91": [7.83, 8.62, 3.05], "O92": [9.86, 9.12, 0.75], "O93": [2.24, 6.2, 6.47], "O94": [9.48, 3.6, 4.69], "O98": [6.2, 2.24, 9.79], "O99": [7.16, 2.89, 3.8], "O100": [7.09, 5.69, 4.43], "O101": [8.74, 9.12, 8.68], "O103": [2.12, 10.36, 1.37], "Pt105": [6.62, 11.16, 4.88]}}]}